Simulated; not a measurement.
{"formula": "CoGaAl2", "space_group": "Cmcm", "property": "magnetic moments under pressure", "method": {"name": "r²SCAN, from cells of slightly less and more volume with the shape and atoms relaxed, at 0 K", "program": "dft", "known_error": "In our tests of r²SCAN on three strongly magnetic metals, the net moment's fall with pressure was within 12% of the measured one in two of them, but three times too small in YFe₂, and in 29 crystals whose d ln m/d ln V was 1 or more, another meta-GGA found no magnetic order in half, and typically differed by a factor of two in the rest."}, "notes": ["The remaining notes are on the crystal's structure and ground state.", "r²SCAN puts the magnetic metals Cr, Fe and Co too low in energy beside many of their compounds, so one that has been made can seem unstable, most of all where that element is among its competing phases.", "r²SCAN can give a metal moments that are too large, or that the real one lacks, and can choose the wrong order."], "values": {"log_moment_slope_with_log_volume": 2.71, "hydrostatic_bulk_modulus_GPa": 116}, "structure": {"cell": {"a": 2.981, "b": 9.181, "c": 8.095}, "sites": [["Co", "4c", 0, 0.2416, 0.25], ["Ga", "4c", 0, 0.957, 0.25], ["Al", "8f", 0, 0.3613, 0.5431]], "relaxed_in": "r²SCAN", "starting_structure": "a calculated one from the Alexandria database"}, "ground_state": {"method": "r²SCAN", "program": "dft", "energy_above_hull_meV_per_atom": 98, "magnetic_order": "antiferromagnetic"}, "notes_on_the_results": {"notes": ["With 2% less and more volume (steps of 0.02 in ln V), and the shape and atoms relaxed, in the same magnetic order, the pressure changes by +2.42 and −2.20 GPa, which is a bulk modulus of 116 GPa. Each 1% of volume changes a by 0.52%, b by 0.15% and c by 0.34%.", "The integral of the spin density's size, which is 0.19 μB per atom, changes by −5.52% when squeezed and by +5.34% when stretched, so d ln m/d ln V is 2.71."]}, "run_times": {"this_property": ["r²SCAN relaxation in a fixed cell, 8 runs (8 atoms, 768 k-points, spin-polarised): from 15 s (1 step) to 32 s (4 steps) on 16 vCPUs (AMD EPYC), summing to 3.1 min."]}}